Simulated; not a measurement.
{"formula": "PdAg2Au", "space_group": "I4/mmm", "property": "plasma frequency and Fermi velocity", "method": {"name": "r²SCAN", "program": "The DFT code and BoltzTraP2 26.3.1", "known_error": "In our tests on 28 metals, its plasma frequencies missed the measured ones by 13% in the median and were mostly too high, most of all in the magnets Fe and FeSn, at 1.7 and 2.6 times the measured."}, "notes": ["BoltzTraP2 interpolated the bands from 278 irreducible k-points. The sums over the Fermi surface are at 300 K, without spin–orbit coupling. The plasma frequency is Drude's, unscreened. All electrons are taken to have one mean free path λ, which isn't calculated. Correlations that make electrons heavier are left out."], "structure": {"cell": {"a": 4.059, "c": 8.087}, "sites": [["Pd", "2a", 0, 0, 0], ["Ag", "4d", 0, 0.5, 0.25], ["Au", "2b", 0, 0, 0.5]], "relaxed_in": "r²SCAN", "starting_structure": "a calculated one from the Alexandria database"}, "values": {"plasma_frequency_eV": 7.0, "rms_fermi_velocity_1e5_m_per_s": 10.5, "resistivity_times_mean_free_path_1e-16_ohm_m2": 11.2, "lowest_plasma_frequency_eV": 6.99, "highest_plasma_frequency_eV": 7.0, "resistivity_times_mean_free_path_along_best_axis_1e-16_ohm_m2": 11.1, "resistivity_times_mean_free_path_along_worst_axis_1e-16_ohm_m2": 11.2}, "ground_state": {"method": "r²SCAN", "program": "dft", "energy_above_hull_meV_per_atom": 0, "magnetic_order": "none"}, "notes_on_the_results": {"notes": ["The plasma frequency is 7.00 eV in the ab plane and 6.99 along c, with a root mean square of 7.00. On their own k-mesh, these sums have 0.28 states per eV and atom at the Fermi level.", "The resistivity times λ is 11.2 × 10⁻¹⁶ Ω m² in the ab plane and 11.1 along c, with a harmonic mean of 11.2."]}, "run_times": {"this_property": ["r²SCAN single point with band energies, 3 runs (4 atoms, 800 k-points): from 16 s (bands at 105 k-points) to 40 s (bands at 278 k-points) on 4 vCPUs (Intel Xeon), summing to 82 s.", "BoltzTraP2, band interpolation and Boltzmann transport, 2 runs (4 atoms, 3 bands): 10 s (278 irreducible k-points) and 12 s (105 irreducible k-points) on 4 vCPUs (AMD EPYC).", "Together these used 6.9 vCPU-minutes."]}}